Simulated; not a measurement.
{"formula": "Pt2SnSb", "space_group": "Pmma", "property": "orbital make-up of the electronic states", "method": {"name": "r²SCAN, with Löwdin's projections of the states", "program": "our DFT code", "known_error": "In our tests on 61 crystals, our DFT code and VASP agreed within 0.05 eV on a centre and 1 point on a share nine times in ten, but another choice of orbitals often changes a share by 10 to 60% of itself, and typically moves a centre by 0.1 eV, or by 0.3 for an early metal's d and 0.7 for a metal's p."}, "notes": ["Our DFT code projects the states on free atoms' orbitals, made orthogonal by Löwdin's method, and our own script averages over energy, so counts and shares are approximate.", "A shell's centre is the mean energy of the middle 80% of its filled states, over all its element's atoms, and its marks are the means around their 10% and 90% points. Its count includes its share of the bonds, so a formally empty shell has one too.", "Energies are from the Fermi level, and states are counted down to −12 eV, or −17 for Sn 5s, Sn 5p, Sb 5s and Sb 5p. A shell may have gaps between its marks, so its centre is a mean and needn't be a level. Weight in a distant band can pull a mark far out, and the centre too.", "Densities of states are of both spins, and are converged to about 5%, except beside narrow peaks and in dips. Those at the Fermi level are averaged over about 0.1 eV, so beside a steep edge they take in its tail.", "The rest of the states lies in shells that aren't named, such as most elements' outer s, or in no orbital, as between the atoms. Most metals' empty p shells aren't projected on, so their neighbours' counts and shares take in part of that weight.", "These states are calculated without spin–orbit coupling, which would split Pt 5d, Sb 5p and Sn 5p."], "values": {"filled_shells": {"Pt 5d": {"electrons_per_atom": 9.0, "centre_eV": -3.93, "lower_mark_eV": -6.1, "upper_mark_eV": -2.0}, "Sn 5s": {"electrons_per_atom": 1.5, "centre_eV": -7.78, "lower_mark_eV": -9.7, "upper_mark_eV": -2.1}, "Sn 5p": {"electrons_per_atom": 2.5, "centre_eV": -3.9, "lower_mark_eV": -7.5, "upper_mark_eV": -0.6}, "Sb 5s": {"electrons_per_atom": 1.7, "centre_eV": -9.98, "lower_mark_eV": -11.8, "upper_mark_eV": -3.0}, "Sb 5p": {"electrons_per_atom": 3.2, "centre_eV": -4.34, "lower_mark_eV": -7.1, "upper_mark_eV": -0.9}}, "states_at_the_fermi_level_per_eV_per_atom": 0.43, "mean_states_per_eV_per_atom_in_ranges_from_the_fermi_level": {"−1.5 to 0 eV": 0.39, "−0.3 to 0 eV": 0.45, "0 to 0.3 eV": 0.41, "0 to 1.5 eV": 0.4}, "shares_at_the_fermi_level_percent": {"Pt 5d": 35, "Sn 5p": 23, "Sb 5p": 22, "Sn 5s": 6, "Sb 5s": 5, "the rest": 8}, "states_at_the_fermi_level_per_eV_per_atom_of_its_element": {"Pt 5d": 0.3, "Sn 5s": 0.11, "Sn 5p": 0.39, "Sb 5s": 0.09, "Sb 5p": 0.38}}, "structure": {"cell": {"a": 5.496, "b": 4.154, "c": 7.201}, "sites": [["Pt", "2a", 0, 0, 0], ["Pt", "2d", 0, 0.5, 0.5], ["Sn", "2e", 0.25, 0, 0.3351], ["Sb", "2f", 0.25, 0.5, 0.831]], "relaxed_in": "r²SCAN", "starting_structure": "a calculated one from the Open Quantum Materials Database"}, "ground_state": {"method": "r²SCAN", "program": "our DFT code", "energy_above_hull_meV_per_atom": 11, "magnetic_order": "none"}, "notes_on_the_results": {"notes": ["Within 1.5 eV of the Fermi level the density of states, per eV and atom and averaged over about 0.1 eV, is highest (0.45) at −0.10 eV. Within 1.5 eV of the Fermi level it is lowest (0.34) at −0.65 eV.", "The remaining notes are on the crystal's structure and ground state.", "The crystal lies 11 meV per atom above another structure of this formula, one from OQMD in space group P-6m2."]}, "run_times": {"this_property": ["Our DFT code, r²SCAN single point with density of states (8 atoms, 315 k-points, 1,728-point k-mesh for the density of states): 21 s on 16 vCPUs (AMD EPYC)."]}}